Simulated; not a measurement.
{"title": "HF replacing H on (*N)₂(*NH)SiH, with H₂O as the proton's relay, on β-Si₃N₄(0001) with 6.0 Si–H and 6.0 NH per nm²", "sort": "exchange of an end group", "process": "chemical etching, by neutral molecules or atoms in a vacuum, with no ions, light or solvent", "equation": "(*N)₂(*NH)SiH + HF(g) + H₂O(g) → (*N)₂(*NH)SiF + H₂(g) + H₂O(g)", "notation": "A star marks an atom that is bound to the rest of the solid, a dot a dangling bond, and (g) one molecule or atom in the gas.", "surface": "β-Si₃N₄(0001) with 6.0 Si–H and 6.0 NH per nm².", "molecules": ["HF, hydrogen fluoride", "H₂O, water"], "series": [{"series": "A molecule breaks one of a surface atom's bonds (the etchant: HF; the surface: β-Si₃N₄(0001) with 6.0 Si–H and 6.0 NH per nm²; the site: 1; the bond: to H; the atom's end groups: H; the atom's bonds to the solid: 3)", "what_changes": "the proton's relay", "here": "H₂O"}, {"series": "A molecule breaks one of a surface atom's bonds (the etchant: HF; the proton's relay: H₂O; the atom's end groups: H; the atom's bonds to the solid: 3; the kind of bond: an end group's)", "what_changes": "the surface and its site", "here": "β-Si₃N₄(0001) with 6.0 Si–H and 6.0 NH per nm²; site 1; (*N)₂(*NH)SiH; bond to H"}], "method": {"slab": "The slab was cut from the bulk crystal, with five atomic planes. Its lowest layers are held at the bulk's places, and their cut bonds are capped with H. Its top was annealed with the learned potential PET-MAD-S 1.6, and r²SCAN+rVV10 then chose among several forms. For this record DFT relaxed all but the 60 held atoms of the slab's 141 (Si₄₅N₆₀H₃₆), in a periodic cell of 13.16 by 13.16 Å at 120° (1.50 nm²) that is 22.5 Å high.", "dft": "Plane-wave PAW DFT, with a cutoff of 570 eV (around which the plane waves fade out), the Γ point alone, Gaussian smearing of 0.01 eV and a dipole correction. Each gas is one molecule in a box, at the same cutoff. Structures were converged on r²SCAN+rVV10's own forces, to 0.03 eV/Å unless a doubt says otherwise, by our optimiser, in which a learned potential only chooses the next point. Each energy is then a single point with a search for lower electronic states, magnetic ones included. The values in HSE06-D3(BJ), rev-vdW-DF2, RPBE and ωB97M-V are such single points on r²SCAN+rVV10's structures, and not those methods' own minima or saddles. RPBE has no dispersion term, so can put a state that dispersion binds, as it does a large adsorbed molecule, far too high.", "search": "Paths were searched with the potential PET-MAD (PET-MAD-S 1.6, learned from r²SCAN without spin), with D3(BJ) added. From 1 choice of reacting atoms it relaxed 179 poses with the bonds half made, tried to climb from 27 of them to saddles, and drove the bonds from 16 other starts, and found 40 paths, repeats included. 8 of the lowest paths were then tried in DFT. Each saddle has a negative curvature in DFT, and was followed down on both sides. A lower path, or another reaction altogether, may exist. Any barrier between the gas and the path's start wasn't searched for in DFT. Beside those counts, a second search from 40 new starts, with another learned potential, offered DFT two further paths. The lowest product was also sought by a second search, from new starts. Adsorbed forms were then sought again, by 234 relaxations on PET-MAD, this time also keeping those in which a proton passes to a base. DFT relaxed none of the new forms. ", "clusters": "A value “on a cluster” is the slab's in ωB97M-V, plus the named method's less ωB97M-V's on H10FN3OSi, which is cut from each structure around the reacting atoms, with H on its 5 cut bonds. A gas is its own cluster. Those runs are the DFT code's, all-electron and scalar-relativistic, with the functionals in x2c-TZVPPall with added diffuse functions, and with no counterpoise correction. CCSD(T) is on restricted Hartree–Fock orbitals, with a frozen core and frozen natural orbitals, in x2c-TZVPPall, and MP2 adds the step to x2c-QZVPPall with diffuse functions, without extrapolating. Whatever the cluster leaves out, such as most of a molecule's binding by dispersion, stays the hybrid's. As a test of the cut, the change from r²SCAN+rVV10 to ωB97M-V in the barrier differs by 0.09 eV between cluster and slab, or 7% of that value.", "zero_point_terms": "They are harmonic, from the vibrations of 13 atoms at and around the reacting bonds, with all the others held.", "warnings": "The optimiser's points go through the program's interface for dynamics, which can warn of a trajectory's energy whenever the search jumps to an unrelated structure. A real change of electronic state at a given structure shows against its single point, and is then listed as a doubt."}, "known_errors": ["Where 17 saddles from the same search were set against experiments, mostly for small molecules on silicon and metals, r²SCAN+rVV10's energy from the gas was off by 0.38 eV on average (70% of their mean size), and too low in 16. Against seven measured activation energies of eliminations from silanes, halodisilanes and germanes in the gas, r²SCAN+rVV10 with zero-point terms was off by 0.18 eV on average (8%), and missed our mark on the changes between like reactions (0.28 eV off, or about 100% of their mean size). On those molecules ωB97M-V (7%) and CCSD(T) (5%) met our marks. The highest step of one atom's removal didn't predict the measured activation energies of eight whole etches of Si and SiO₂, and missed our mark. Three of those, all by halogens or their atoms, had a stage for which no path to a stable product was found, and the other five were off by 0.8 eV on average (about 80%).", "In a random 44 steps with a whole barrier, a harder search from another seed moved that by a mean 0.04 eV (3%), and lowered no highest saddle by over 0.05 eV, but in two it found only a barrier 0.3 or 0.5 eV (5 or 48%) higher. Of eight with a partial or stray path, it lowered one by 1.05 eV (75% of those barriers' mean). Of 11 with no barrier, it gave a saddle in one. ", "Energies are electronic ones, extrapolated to no smearing, with no zero-point, thermal or entropy terms and no spin–orbit coupling. They hold for this slab and coverage, and the slab's size wasn't varied for this case.", "A lower adsorbed form may still lie nearby. "], "doubts": ["The crystal's own narrow channels run straight through the slab, to its held back."], "reacting_bonds": {"mechanism_searched": "The reacting Si atom gains F, and the H atom from which it parts gains H. The proton goes by way of H₂O, which takes it and gives up one of its own.", "site_and_mechanism": "by a relay", "bonds_to_form": ["Si85–F142", "O144–H143", "H133–H145"], "bonds_to_break": ["F142–H143", "O144–H145", "Si85–H133"]}, "outcome": "Two saddles were found on the path. On the way other bonds change, and later change back (in intermediate 1, N103–H145 formed). A proton is held on the way by the surface's own N, so the surface helps this path as a base or a relay would. ", "values": [{"quantity": "barrier", "definition": "The energy of saddle 2 less that of the path's start. It's the path's largest rise from a minimum to a later saddle.", "eV": {"r²SCAN+rVV10": 1.41, "CCSD(T) on a cluster": 1.68, "HSE06-D3(BJ)": 1.55, "rev-vdW-DF2": 1.41, "RPBE": 1.54, "ωB97M-V": 1.63}, "agreement": "The slab's 4 methods with dispersion span 0.22 eV, or 16% of r²SCAN+rVV10's value.", "zero_point_term_to_add_eV": {"r²SCAN+rVV10": -0.08}}, {"quantity": "saddle's energy from the gas", "definition": "The energy of saddle 2 less that of the reactants apart. It's negative where the saddle lies below the gas's level.", "eV": {"r²SCAN+rVV10": 0.38, "CCSD(T) on a cluster": 0.8, "HSE06-D3(BJ)": 0.61, "rev-vdW-DF2": 0.51, "RPBE": 1.22, "ωB97M-V": 0.71}, "agreement": "The slab's 4 methods with dispersion agree on the sign, and span 0.33 eV, or 87% of r²SCAN+rVV10's value. RPBE, without dispersion, has the same sign as r²SCAN+rVV10.", "zero_point_term_to_add_eV": {"r²SCAN+rVV10": 0.12}}, {"quantity": "reverse barrier", "definition": "The energy of saddle 2 less that of the path's end. It's the largest such rise on the way back from the path's end.", "eV": {"r²SCAN+rVV10": 2.39, "CCSD(T) on a cluster": 2.72, "HSE06-D3(BJ)": 2.4, "rev-vdW-DF2": 2.32, "RPBE": 2.46, "ωB97M-V": 2.63}, "agreement": "The slab's 4 methods with dispersion span 0.31 eV, or 13% of r²SCAN+rVV10's value.", "zero_point_term_to_add_eV": {"r²SCAN+rVV10": 0.14}}, {"quantity": "adsorption energy", "definition": "The energy of the path's start less that of the reactants apart. It's negative where the gas binds, before it reacts. Only places near the reacting sites were searched.", "eV": {"r²SCAN+rVV10": -1.03, "CCSD(T) on a cluster": -0.88, "HSE06-D3(BJ)": -0.94, "rev-vdW-DF2": -0.9, "RPBE": -0.32, "ωB97M-V": -0.92}, "agreement": "The slab's 4 methods with dispersion agree on the sign, and span 0.13 eV, or 13% of r²SCAN+rVV10's value. RPBE, without dispersion, has the same sign as r²SCAN+rVV10.", "zero_point_term_to_add_eV": {"r²SCAN+rVV10": 0.2}}, {"quantity": "reaction energy", "definition": "The energy of the products apart less that of the reactants apart. It's negative where the step releases energy. The surface after was relaxed from this path's end, and may not be in its lowest form.", "eV": {"r²SCAN+rVV10": -1.64, "CCSD(T) on a cluster": -1.56, "HSE06-D3(BJ)": -1.43, "rev-vdW-DF2": -1.51, "RPBE": -1.31, "ωB97M-V": -1.55}, "agreement": "The slab's 4 methods with dispersion agree on the sign, and span 0.21 eV, or 13% of r²SCAN+rVV10's value. RPBE, without dispersion, has the same sign as r²SCAN+rVV10.", "zero_point_term_to_add_eV": {"r²SCAN+rVV10": -0.13}}, {"quantity": "reaction energy before anything leaves", "definition": "The energy of the path's end less that of the reactants apart.", "eV": {"r²SCAN+rVV10": -2.01, "CCSD(T) on a cluster": -1.91, "HSE06-D3(BJ)": -1.8, "rev-vdW-DF2": -1.81, "RPBE": -1.24, "ωB97M-V": -1.92}, "agreement": "The slab's 4 methods with dispersion agree on the sign, and span 0.21 eV, or 10% of r²SCAN+rVV10's value. RPBE, without dispersion, has the same sign as r²SCAN+rVV10.", "zero_point_term_to_add_eV": {"r²SCAN+rVV10": -0.02}}, {"quantity": "desorption energy of what leaves", "definition": "The energy of the products apart less that of the path's end. It includes the surface's relaxation afterwards, and no barrier to it was searched for.", "eV": {"r²SCAN+rVV10": 0.37, "CCSD(T) on a cluster": 0.35, "HSE06-D3(BJ)": 0.36, "rev-vdW-DF2": 0.3, "RPBE": -0.08, "ωB97M-V": 0.37}, "agreement": "The slab's 4 methods with dispersion agree on the sign, and span 0.07 eV, or 19% of r²SCAN+rVV10's value. RPBE, without dispersion, has the opposite sign to r²SCAN+rVV10.", "zero_point_term_to_add_eV": {"r²SCAN+rVV10": -0.12}}], "rate_constants": {"about": "log₁₀ of rates in s⁻¹ over one saddle at one site, by harmonic transition-state theory. Each takes its method's energies, and r²SCAN+rVV10's quantum vibrations of the atoms that the zero-point terms cover, with those under 50 cm⁻¹ raised to that. The spread is that of the methods with dispersion. It isn't the whole error, since tunnelling, other paths, anharmonic motion and the other atoms' entropy are left out. None is given where a barrier is too low for the theory, or from a molecule that the method binds by under 3kT. They haven't been checked against measurements, and aren't rates of growth or etching.", "tables": [{"of": "From the path's start over saddle 2. The molecule can desorb instead, so this doesn't rank gases by how readily they react.", "rates": [{"celsius": 25, "log10_per_second": {"r²SCAN+rVV10": -10.4, "CCSD(T) on a cluster": -15.0, "HSE06-D3(BJ)": -12.9, "rev-vdW-DF2": -10.4, "RPBE": -12.7, "ωB97M-V": -14.2}, "spread_in_decades": 4.6}, {"celsius": 250, "log10_per_second": {"r²SCAN+rVV10": -0.7, "CCSD(T) on a cluster": -3.3, "HSE06-D3(BJ)": -2.1, "rev-vdW-DF2": -0.7, "RPBE": null, "ωB97M-V": -2.8}, "spread_in_decades": 2.6}, {"celsius": 600, "log10_per_second": {"r²SCAN+rVV10": 4.5, "CCSD(T) on a cluster": 2.9, "HSE06-D3(BJ)": 3.6, "rev-vdW-DF2": 4.5, "RPBE": null, "ωB97M-V": 3.2}, "spread_in_decades": 1.6}]}, {"of": "Backwards from the path's end over saddle 2. The molecule can desorb instead, so this doesn't rank gases by how readily they react.", "rates": [{"celsius": 25, "log10_per_second": {"r²SCAN+rVV10": -31.9, "CCSD(T) on a cluster": -37.4, "HSE06-D3(BJ)": -32.1, "rev-vdW-DF2": -30.7, "RPBE": null, "ωB97M-V": -35.9}, "spread_in_decades": 6.7}, {"celsius": 250, "log10_per_second": {"r²SCAN+rVV10": -14.3, "CCSD(T) on a cluster": -17.4, "HSE06-D3(BJ)": -14.4, "rev-vdW-DF2": -13.6, "RPBE": null, "ωB97M-V": -16.5}, "spread_in_decades": 3.8}, {"celsius": 600, "log10_per_second": {"r²SCAN+rVV10": -5.1, "CCSD(T) on a cluster": -7.0, "HSE06-D3(BJ)": -5.2, "rev-vdW-DF2": null, "RPBE": null, "ωB97M-V": -6.5}}]}]}, "notes": ["A separate search over sites and conformers found no product of this equation alone that lies more than 0.05 eV below this path's."], "states": {"about": "All of these are r²SCAN+rVV10's, unless a key names another method. An atom's number is its place in the cell, and a bonded neighbour is any atom within about 1.3 times the sum of the covalent radii, which at a saddle can be a mere contact. Energies count from the surface before the step, with any arriving gas far away. An imaginary wavenumber is from DFT's curvature along a direction that the optimiser's model gave, so its size is a lower limit. Stiff vibrations are the harmonic ones above 1300 cm⁻¹, of the atoms around the reacting bonds alone. A slab's gap and edges are those of the whole thin slab at its k-points, surface states and underside included, so they aren't the material's own. Where a molecule has no bound empty level, its LUMO is a state of its box. The dipole is the whole cell's, and is positive where its positive end is on top.", "in_order": [{"state": "the surface before the step", "is": "a minimum", "lengths_Å": {"Si85–H133": 1.48}, "stiff_vibrations_per_cm": [2218, 3561, 3562], "bonded_neighbours_Å": {"Si85": "H133 1.48, N99 1.71, N94 1.73, N79 1.73", "H133": "Si85 1.48"}, "bader_charges_e": {"Si85": 3.13, "H133": -0.73}, "gap_eV": {"r²SCAN+rVV10": 4.58, "HSE06-D3(BJ)": 4.99}, "band_edges_from_the_vacuum_eV": {"r²SCAN+rVV10": {"highest_filled": -5.17, "lowest_empty": -0.59}, "HSE06-D3(BJ)": {"highest_filled": -5.73, "lowest_empty": -0.74}}, "dipole_e_Å": -0.03}, {"state": "the first arriving gas", "is": "a molecule of HF", "lengths_Å": {"F142–H143": 0.92}, "stiff_vibrations_per_cm": [4095], "bonded_neighbours_Å": {"F142": "H143 0.92", "H143": "F142 0.92"}, "bader_charges_e": {"F142": -0.72, "H143": 0.72}, "homo_lumo_gap_eV": {"r²SCAN+rVV10": 9.73, "HSE06-D3(BJ)": 10.74}}, {"state": "the second arriving gas", "is": "a molecule of H₂O", "lengths_Å": {"O144–H145": 0.96}, "stiff_vibrations_per_cm": [1643, 3811, 3912], "bonded_neighbours_Å": {"O144": "H145 0.96, H146 0.96", "H145": "O144 0.96"}, "bader_charges_e": {"O144": -1.14, "H145": 0.57}, "homo_lumo_gap_eV": {"r²SCAN+rVV10": 7.22, "HSE06-D3(BJ)": 7.97}}, {"state": "the path's start", "is": "a minimum", "energy_eV": -1.03, "lengths_Å": {"Si85–F142": 3.51, "O144–H143": 1.55, "H133–H145": 1.95, "F142–H143": 0.97, "O144–H145": 0.97, "Si85–H133": 1.48}, "stiff_vibrations_per_cm": [1654, 2209, 3075, 3468, 3515, 3671, 3709], "bonded_neighbours_Å": {"Si85": "H133 1.48, N99 1.71, N94 1.72, N79 1.73", "H133": "Si85 1.48", "F142": "H143 0.97", "H143": "F142 0.97", "O144": "H146 0.97, H145 0.97", "H145": "O144 0.97"}, "bader_charges_e": {"Si85": 3.13, "H133": -0.73, "F142": -0.79, "H143": 0.73, "O144": -1.18, "H145": 0.6, "sum over the atoms from the gas": -0.05}, "gap_eV": {"r²SCAN+rVV10": 4.62, "HSE06-D3(BJ)": 5.03}, "dipole_e_Å": -0.5}, {"state": "saddle 1", "is": "a saddle", "energy_eV": -0.13, "lengths_Å": {"Si85–F142": 1.93, "O144–H143": 1.06, "H133–H145": 2.12, "F142–H143": 1.37, "O144–H145": 1.18, "Si85–H133": 1.49}, "angles_deg": {"H143–F142–Si85": 91, "H133–Si85–F142": 78, "F142–H143–O144": 168, "H145–O144–H143": 110, "O144–H145–H133": 100, "Si85–H133–H145": 97}, "imaginary_wavenumber_per_cm": 690, "stiff_vibrations_per_cm": [1453, 1649, 1694, 2131, 2267, 3438, 3540, 3663], "bonded_neighbours_Å": {"Si85": "H133 1.49, N94 1.73, N99 1.74, N79 1.86, F142 1.93", "H133": "Si85 1.49", "F142": "Si85 1.93", "H143": "O144 1.06", "O144": "H146 0.97, H143 1.06, H145 1.18", "H145": "O144 1.18"}, "bader_charges_e": {"Si85": 3.16, "H133": -0.72, "F142": -0.84, "H143": 0.68, "O144": -1.22, "H145": 0.59}, "gap_eV": {"r²SCAN+rVV10": 4.6, "HSE06-D3(BJ)": 5.01}, "dipole_e_Å": -0.29}, {"state": "intermediate 1", "is": "a minimum", "energy_eV": -0.41, "lengths_Å": {"Si85–F142": 1.76, "O144–H143": 0.98, "H133–H145": 1.99, "F142–H143": 1.7, "O144–H145": 1.8, "Si85–H133": 1.49}, "other_bonds_since_the_reactants": "N103–H145 formed"}, {"state": "saddle 2", "is": "a saddle", "energy_eV": 0.38, "lengths_Å": {"Si85–F142": 1.71, "O144–H143": 0.97, "H133–H145": 0.89, "F142–H143": 1.87, "O144–H145": 2.62, "Si85–H133": 1.7}, "angles_deg": {"H143–F142–Si85": 109, "H133–Si85–F142": 71, "F142–H143–O144": 156, "H145–O144–H143": 72, "O144–H145–H133": 101, "Si85–H133–H145": 110}, "imaginary_wavenumber_per_cm": 595, "stiff_vibrations_per_cm": [1531, 1654, 2412, 3440, 3549, 3697, 3809], "bonded_neighbours_Å": {"Si85": "H133 1.70, F142 1.71, N99 1.71, N94 1.73, N79 1.85", "H133": "H145 0.89, Si85 1.70", "F142": "Si85 1.71", "H143": "O144 0.97", "O144": "H146 0.96, H143 0.97", "H145": "H133 0.89"}, "bader_charges_e": {"Si85": 3.2, "H133": -0.44, "F142": -0.88, "H143": 0.61, "O144": -1.19, "H145": 0.33}, "gap_eV": {"r²SCAN+rVV10": 4.63, "HSE06-D3(BJ)": 5.03}, "dipole_e_Å": -0.51}, {"state": "the path's end", "is": "a minimum", "energy_eV": -2.01, "lengths_Å": {"Si85–F142": 1.61, "O144–H143": 0.96, "H133–H145": 0.74, "F142–H143": 2.03, "O144–H145": 4.42, "Si85–H133": 4.37}, "stiff_vibrations_per_cm": [1655, 3552, 3558, 3761, 3853, 4398], "bonded_neighbours_Å": {"Si85": "F142 1.61, N99 1.70, N94 1.71, N79 1.71", "H133": "H145 0.74", "F142": "Si85 1.61", "H143": "O144 0.96", "O144": "H143 0.96, H146 0.96", "H145": "H133 0.74"}, "bader_charges_e": {"Si85": 3.26, "H133": -0.01, "F142": -0.89, "H143": 0.59, "O144": -1.17, "H145": 0.01}, "gap_eV": {"r²SCAN+rVV10": 4.63, "HSE06-D3(BJ)": 5.03}, "dipole_e_Å": -0.44}, {"state": "the surface after the step", "is": "a minimum", "lengths_Å": {"Si85–F142": 1.6}, "stiff_vibrations_per_cm": [3557, 3573], "bonded_neighbours_Å": {"Si85": "F142 1.60, N99 1.70, N94 1.71, N79 1.72", "F142": "Si85 1.60"}, "bader_charges_e": {"Si85": 3.27, "F142": -0.89}, "gap_eV": {"r²SCAN+rVV10": 4.61, "HSE06-D3(BJ)": 5.02}, "band_edges_from_the_vacuum_eV": {"r²SCAN+rVV10": {"highest_filled": -5.29, "lowest_empty": -0.68}, "HSE06-D3(BJ)": {"highest_filled": -5.86, "lowest_empty": -0.84}}, "dipole_e_Å": -0.13}, {"state": "the first leaving gas", "is": "a molecule of H₂", "lengths_Å": {"H133–H145": 0.74}, "stiff_vibrations_per_cm": [4432], "bonded_neighbours_Å": {"H133": "H145 0.74", "H145": "H133 0.74"}, "bader_charges_e": {"H133": 0.0, "H145": 0.0}, "homo_lumo_gap_eV": {"r²SCAN+rVV10": 10.91, "HSE06-D3(BJ)": 11.49}}, {"state": "the second leaving gas", "is": "a molecule of H₂O", "lengths_Å": {"O144–H143": 0.96}, "stiff_vibrations_per_cm": [1643, 3811, 3913], "bonded_neighbours_Å": {"H143": "O144 0.96", "O144": "H146 0.96, H143 0.96"}, "bader_charges_e": {"H143": 0.57, "O144": -1.14}, "homo_lumo_gap_eV": {"r²SCAN+rVV10": 7.22, "HSE06-D3(BJ)": 7.97}}]}, "structures": {"about": "Positions in Å of the reacting groups and the atoms that hold them, with the vacuum along +z. The minima and saddles are r²SCAN+rVV10's. The slab is periodic in its plane, so two bonded atoms may be printed a cell apart.", "the path's start": "N79 1.98 1.39 11.53; Si85 1.56 2.21 13.00; N94 2.20 3.81 13.15; N99 -0.14 2.36 12.95; H133 2.05 1.41 14.15; F142 -0.53 2.33 15.81; H143 -0.32 1.40 15.65; O144 0.05 -0.05 15.26; H145 0.83 -0.01 14.68; H146 -0.61 -0.45 14.68", "saddle 1": "N79 1.93 1.40 11.57; Si85 1.58 2.20 13.21; N94 2.23 3.81 13.16; N99 -0.13 2.34 12.93; H133 2.53 1.26 13.86; F142 1.03 2.28 15.05; H143 0.69 0.95 15.03; O144 0.51 -0.07 14.81; H145 1.23 -0.41 13.94; H146 -0.38 -0.14 14.43", "saddle 2": "N79 1.93 1.38 11.62; Si85 1.49 2.22 13.21; N94 2.22 3.79 13.09; N99 -0.20 2.33 12.94; H133 2.39 0.99 13.96; F142 1.24 2.32 14.90; H143 0.43 0.74 15.48; O144 0.16 -0.19 15.44; H145 2.09 0.20 13.70; H146 -0.43 -0.23 14.68", "the path's end": "N79 1.99 1.40 11.54; Si85 1.55 2.24 12.97; N94 2.19 3.81 13.15; N99 -0.14 2.34 12.96; H133 4.42 0.07 15.46; F142 2.06 1.42 14.26; H143 0.70 0.46 15.41; O144 -0.08 -0.07 15.58; H145 4.30 -0.64 15.63; H146 -0.34 -0.35 14.69"}, "run_times": ["search for the step's paths with the learned potential PET-MAD and D3(BJ) (146 atoms): 5,067 s on 16 vCPUs (AMD EPYC).", "starts for a second search with the learned potential PET-MAD and D3(BJ) (146 atoms): 362 s on 8 vCPUs (Intel Xeon).", "searches for saddles and their ends with a learned potential, and not DFT (146 atoms): 88 s on one shared H100.", "single points on a second search's paths with the learned potential PET-MAD and D3(BJ) (146 atoms): 125 s on 4 vCPUs (AMD EPYC).", "r²SCAN+rVV10 relaxation, with the learned potential PET-MAD choosing the steps, 11 runs (141 to 146 atoms): 43 to 129 s each on 16 vCPUs (AMD EPYC, AMD EPYC 9755, AMD EPYC 9R45, Intel Xeon).", "r²SCAN+rVV10 single point, with a search for lower electronic states, 18 runs (141 to 146 atoms): 50 to 194 s each on 16 vCPUs (AMD EPYC, AMD EPYC 9755, Intel Xeon, Intel Xeon 6975P-C).", "r²SCAN+rVV10 relaxation of a molecule in the DFT code, with the learned potential PET-MAD choosing the steps, 6 runs (2 to 3 atoms): 11 to 61 s each on 8 vCPUs (AMD EPYC, AMD EPYC 9755, Intel Xeon).", "r²SCAN+rVV10 single point of a molecule in the DFT code, with a search for lower electronic states, 6 runs (2 to 3 atoms): 12 to 37 s each on 8 vCPUs (AMD EPYC, AMD EPYC 9755).", "r²SCAN+rVV10 search for saddles and their ends in the DFT code, with the learned potential PET-MAD choosing the steps (146 atoms): 1,450 s on 16 vCPUs (AMD EPYC).", "search for the lowest product with the learned potential PET-MAD and D3(BJ), 2 runs (143 to 146 atoms): 179 to 358 s each on 16 vCPUs (AMD EPYC).", "first guesses at the step's saddles with the learned potential PET-MAD and D3(BJ) (143 atoms): 697 s on 16 vCPUs (AMD EPYC).", "relaxations with a learned potential, and not DFT (141 atoms): 17 s on one shared H100.", "checks of the proposed structures with the learned potential PET-MAD and D3(BJ) (143 atoms): 71 s on 8 vCPUs (AMD EPYC).", "rev-vdW-DF2 single point of a molecule in the DFT code, with a search for lower electronic states, 6 runs (2 to 3 atoms): 9 to 43 s each on 8 vCPUs (AMD EPYC, AMD EPYC 9755, Intel Xeon).", "RPBE single point of a molecule in the DFT code, with a search for lower electronic states, 6 runs (2 to 3 atoms): 6 to 8 s each on 8 vCPUs (AMD EPYC, AMD EPYC 9755).", "HSE06-D3(BJ) single point of a molecule in the DFT code, with a search for lower electronic states, 6 runs (2 to 3 atoms): 12 to 39 s each on 8 vCPUs (AMD EPYC, AMD EPYC 9755, Intel Xeon).", "ωB97M-V single point of a molecule in the DFT code, with a search for lower electronic states, 6 runs (2 to 3 atoms): 30 to 59 s each on 8 vCPUs (AMD EPYC, AMD EPYC 9755).", "rev-vdW-DF2 single point, with a search for lower electronic states (141 atoms): 54 s on 16 vCPUs (AMD EPYC).", "RPBE single point, with a search for lower electronic states (141 atoms): 24 s on 16 vCPUs (AMD EPYC).", "HSE06-D3(BJ) single point, with a search for lower electronic states (141 atoms): 493 s on 16 vCPUs (Intel Xeon).", "ωB97M-V single point, with a search for lower electronic states (141 atoms): 576 s on 16 vCPUs (AMD EPYC).", "rev-vdW-DF2 single points on 4 structures in the DFT code, with a search for lower electronic states (146 atoms): 304 s on 16 vCPUs (Intel Xeon).", "RPBE single points on 4 structures in the DFT code, with a search for lower electronic states (146 atoms): 256 s on 16 vCPUs (AMD EPYC 9755).", "HSE06-D3(BJ) single points on 4 structures in the DFT code, with a search for lower electronic states (146 atoms): 759 s on 16 vCPUs (AMD EPYC).", "ωB97M-V single points on 4 structures in the DFT code, with a search for lower electronic states (146 atoms): 2,194 s on 16 vCPUs (AMD EPYC).", "r²SCAN+rVV10 force constants by finite differences in the DFT code, 11 runs (141 to 146 atoms): 241 to 1,066 s each on 16 vCPUs (AMD EPYC, AMD EPYC 9755, Intel Xeon, Intel Xeon 6975P-C).", "r²SCAN+rVV10 force constants by finite differences in the DFT code, 6 runs (2 to 3 atoms): 25 to 55 s each on 8 vCPUs (AMD EPYC, AMD EPYC 9755).", "search for adsorbed complexes with the learned potential PET-MAD and D3(BJ), 2 runs (146 atoms): 943 to 1,109 s each on 16 vCPUs (AMD EPYC, Intel Xeon).", "r²SCAN+rVV10 search for a saddle and its ends in the DFT code, with the learned potential PET-MAD choosing the steps, 2 runs (146 atoms): 391 to 606 s each on 16 vCPUs (AMD EPYC 9755, Intel Xeon 6975P-C).", "rev-vdW-DF2 single points on 5 structures in the DFT code, with a search for lower electronic states (146 atoms): 386 s on 16 vCPUs (AMD EPYC 9755).", "RPBE single points on 5 structures in the DFT code, with a search for lower electronic states (146 atoms): 218 s on 16 vCPUs (AMD EPYC 9755).", "HSE06-D3(BJ) single points on 5 structures in the DFT code, with a search for lower electronic states (146 atoms): 77 s on one H100.", "ωB97M-V single points on 5 structures in the DFT code, with a search for lower electronic states (146 atoms): 121 s on one H100.", "single points of a molecule or a capped cluster in HSE06-D3(BJ), ωB97M-V, r²SCAN+rVV10, in a triple-zeta basis, in the DFT code, 10 runs (2 to 16 atoms): 3 to 28 s each on 8 vCPUs (AMD EPYC, AMD EPYC 9755).", "CCSD(T) of a molecule or a capped cluster in a triple-zeta basis, with MP2 in a quadruple-zeta one, in the DFT code, 6 runs (2 to 11 atoms): 3 to 52 s each on 8 vCPUs (AMD EPYC, AMD EPYC 9755).", "CCSD(T) of a molecule or a capped cluster in a triple-zeta basis, with MP2 in a quadruple-zeta one, in the DFT code, 4 runs (16 atoms): 37 to 55 s each on 16 vCPUs (AMD EPYC 9755, Intel Xeon, Intel Xeon 6975P-C)."]}